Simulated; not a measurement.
{"formula": "In2Ga6Al", "space_group": "Cmmm", "property": "relaxed structure and formation energy", "method": {"name": "r²SCAN", "program": "dft", "known_error": "On alloys and other crystals with few anions or none in our tests, it missed measured formation enthalpies by 0.05 eV per atom and volumes by 1.5% on average. Its competing phases and elements may have used any of our builds. Put on one zero, their energies agreed within 0.13 meV per atom in nine of ten, but about one magnetic run in fifty ended in another state."}, "notes": ["The hull is built from a list of measured and predicted phases of these elements, in the same method. Most of those were relaxed by a learned potential and then loosely by DFT, which in a few left the potential's cell as it was.", "The states at the Fermi level are averaged over about 0.1 eV.", "A label such as Ga1 counts that element's sites, in the structure's order.", "The formation energy is relative to tetragonal In, α-Ga and fcc Al.", "Our list of phases has no other structure of this formula, so none was compared."], "values": {"formation_energy_eV_per_atom": 0.119, "energy_above_hull_meV_per_atom": 119, "cohesive_energy_eV_per_atom": 2.71, "band_gap_eV": 0.0, "states_at_fermi_level_per_eV_per_atom": 0.39, "unenhanced_sommerfeld_coefficient_mJ_per_K2_per_mol_of_atoms": 0.91, "density_g_per_cm3": 6.08, "volume_Å3_per_atom": 20.5, "magnetic_order": "none", "dimensions_of_bonding": 3, "is_polar": false, "nearest_neighbours_Å": {"Ga–Ga": 2.48, "Ga–Al": 2.66, "In–Ga": 2.94}, "neighbours": {"In": "8 Ga (4 at 2.94 and 4 at 3.20 Å) and 4 In (2 at 3.30 and 2 at 3.46 Å)", "Ga1": "5 Ga (1 at 2.48 and 4 at 2.92 Å) and 2 Al at 2.66 Å", "Ga2": "1 Al at 2.66 Å, 5 Ga (1 at 2.72, 2 at 2.92 and 2 at 3.30 Å) and 4 In (2 at 2.94 and 2 at 3.20 Å)", "Al": "8 Ga at 2.66 Å and 2 Al at 3.30 Å"}, "lowest_mixture_of_other_formulas": [{"formula": "Ga", "share_of_atoms": 0.667}, {"formula": "In", "share_of_atoms": 0.222}, {"formula": "Al", "share_of_atoms": 0.111}], "energy_above_that_mixture_meV_per_atom": 119}, "structure": {"cell": {"a": 6.661, "b": 16.777, "c": 3.301}, "sites": [["In", "4i", 0, 0.2216, 0], ["Ga", "4g", 0.1863, 0, 0], ["Ga", "8q", 0.2039, 0.3635, 0.5], ["Al", "2c", 0.5, 0, 0.5]], "relaxed_in": "r²SCAN", "before_relaxation": {"source": "a calculated one from the Alexandria database", "space_group": "Cmmm", "cell": {"a": 7.281, "b": 16.16, "c": 3.25}, "sites": [["In", "4i", 0, 0.2148, 0], ["Ga", "4g", 0.179, 0, 0], ["Ga", "8q", 0.197, 0.3596, 0.5], ["Al", "2c", 0.5, 0, 0.5]]}}, "notes_on_the_results": {"notes": ["DFT reaches this structure both by itself and after a learned potential has taken the relaxation's first steps. No distortion of lower symmetry was looked for, except any that an order of spins or orbitals brings, so the crystal may be unstable against one.", "No moments survive from a start with parallel spins."]}, "run_times": {"relaxation_and_ground_state": ["The learned potential PET-MAD, first guess at the structure, which DFT may not use (9 atoms): 15 s on 4 vCPUs (Intel Xeon).", "r²SCAN single point, 4 runs (9 atoms): from 9 s (216 k-points, light settings) to 24 s (216 k-points, spin-polarised, light settings) on 4 vCPUs (AMD EPYC), summing to 60 s.", "r²SCAN relaxation, 3 runs (9 atoms): from 14 s (240 k-points, 8 steps) to 18 s (486 k-points, 7 steps) on 16 vCPUs (AMD EPYC), summing to 49 s.", "r²SCAN relaxation, 2 runs (9 atoms): 19 s (84 k-points, 8 steps) and 35 s (80 k-points, 14 steps) on 4 vCPUs (AMD EPYC).", "r²SCAN single point with band energies (9 atoms, 240 k-points, bands at 210 k-points): 6 s on 16 vCPUs (AMD EPYC).", "Together these used 23 vCPU-minutes."]}}